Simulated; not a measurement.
{"formula": "Ni2Fe3Sn(PO4)6", "space_group": "R3", "property": "relaxed structure and formation energy", "method": {"name": "r²SCAN", "program": "dft", "known_error": "On oxides and halides in our tests, it missed measured formation enthalpies by 0.07 eV per atom and volumes by 1% on average. Its competing phases and elements may have used any of our builds. Put on one zero, their energies agreed within 0.13 meV per atom in nine of ten, but about one magnetic run in fifty ended in another state."}, "notes": ["A learned potential took the relaxation's first steps, and DFT finished it. No distortion of lower symmetry was looked for, except any that an order of spins or orbitals brings, so the crystal may be unstable against one.", "The values with spin–orbit coupling rest on a further run, with no atom moved and the spins started along c. All the others leave it out.", "The hull is built from a list of measured and predicted phases of these elements, in the same method. Most of those were relaxed by a learned potential and then loosely by DFT, which in a few left the potential's cell as it was.", "In our tests the cohesive energies of 22 transition metals missed by 0.4 eV per atom on average, and a compound carries its elements' errors in proportion.", "The states at the Fermi level are averaged over about 0.1 eV.", "A label such as Ni1 counts that element's sites, in the structure's order.", "Without a U, r²SCAN can turn an insulating oxide or halide with moments into a metal.", "r²SCAN can give a metal moments that are too large, or that the real one lacks, and can choose the wrong order."], "caution": "Some of these results are doubtful; see the notes after them.", "values": {"formation_energy_eV_per_atom": -2.014, "energy_above_hull_meV_per_atom": 44, "cohesive_energy_eV_per_atom": 5.21, "band_gap_eV": 0.0, "states_at_fermi_level_per_eV_per_atom": 0.16, "unenhanced_sommerfeld_coefficient_mJ_per_K2_per_mol_of_atoms": 0.39, "density_g_per_cm3": 3.74, "volume_Å3_per_atom": 11.99, "magnetic_order": "ferromagnetic", "kind_of_order_is_decided_in_this_method": false, "net_moment_μB_per_formula_unit": 18.0, "formation_energy_with_spin_orbit_eV_per_atom": -2.013, "band_gap_with_spin_orbit_eV": 0.0, "states_at_fermi_level_with_spin_orbit_per_eV_per_atom": 0.16, "dimensions_of_bonding": 3, "is_polar": true, "nearest_neighbours_Å": {"P–O": 1.51, "Fe–O": 1.9, "Sn–O": 1.98, "Ni–O": 2.06}, "neighbours": {"Ni1 and Ni2": "6 O at 2.06 to 2.18 Å", "Fe1, Fe2 and Fe3": "6 O at 1.90 to 2.06 Å [FeO₆ octahedron, angles 77 to 100°]", "Sn": "6 O (3 at 1.98 and 3 at 2.07 Å) [SnO₆ octahedron, angles 79 to 100°]", "P1 and P2": "4 O at 1.51 to 1.57 Å", "O1": "1 P at 1.53 Å and 1 Sn at 1.98 Å (P–O–Sn 150°)", "O2, O7 and O8": "1 P at 1.54 to 1.55 Å, 1 Fe at 2.04 to 2.06 Å and 1 Ni at 2.06 to 2.12 Å", "O3, O5 and O6": "1 P at 1.51 to 1.52 Å and 1 Fe at 1.90 to 1.91 Å (P–O–Fe 151 to 155°)", "O4": "1 P at 1.57 Å, 1 Sn at 2.07 Å and 1 Ni at 2.18 Å"}, "shortest_distances_of_other_pairs_Å": {"Ni–Fe": 2.87, "Ni–Sn": 2.98}, "lowest_mixture_of_other_formulas": [{"formula": "FePO4", "space_group": "P-1", "share_of_atoms": 0.333, "formation_energy_eV_per_atom": -2.113, "structure_is_from": "the Materials Project"}, {"formula": "SnP2O7", "space_group": "P-1", "share_of_atoms": 0.278, "formation_energy_eV_per_atom": -2.238, "structure_is_from": "the Materials Project"}, {"formula": "NiFeO(PO4)", "space_group": "Pnma", "share_of_atoms": 0.222, "formation_energy_eV_per_atom": -1.926, "structure_is_from": "the Materials Project"}, {"formula": "Ni2P2O7", "space_group": "P2_1/c", "share_of_atoms": 0.153, "formation_energy_eV_per_atom": -1.991, "structure_is_from": "the Materials Project"}, {"formula": "O2", "space_group": "C2/m", "share_of_atoms": 0.014, "formation_energy_eV_per_atom": -0.028, "structure_is_from": "the Materials Project"}], "energy_above_that_mixture_meV_per_atom": 44}, "structure": {"cell": {"a": 8.558, "c": 20.415}, "sites": [["Ni", "3a", 0, 0, 0.0003], ["Ni", "3a", 0, 0, 0.4953], ["Fe", "3a", 0, 0, 0.1408], ["Fe", "3a", 0, 0, 0.3518], ["Fe", "3a", 0, 0, 0.6405], ["Sn", "3a", 0, 0, 0.8541], ["P", "9b", 0.0055, 0.2972, 0.2464], ["P", "9b", 0.0342, 0.6671, 0.4121], ["O", "9b", 0.0078, 0.8002, 0.8084], ["O", "9b", 0.0123, 0.834, 0.4211], ["O", "9b", 0.0167, 0.2035, 0.3073], ["O", "9b", 0.0182, 0.1849, 0.9232], ["O", "9b", 0.1379, 0.4684, 0.851], ["O", "9b", 0.1429, 0.6738, 0.3521], ["O", "9b", 0.1691, 0.6823, 0.7371], ["O", "9b", 0.1689, 0.4891, 0.237]], "relaxed_in": "r²SCAN", "before_relaxation": {"source": "a calculated one from the Materials Project", "space_group": "R3", "cell": {"a": 8.656, "c": 20.772}, "sites": [["Ni", "3a", 0, 0, 0], ["Ni", "3a", 0, 0, 0.4958], ["Fe", "3a", 0, 0, 0.142], ["Fe", "3a", 0, 0, 0.351], ["Fe", "3a", 0, 0, 0.6404], ["Sn", "3a", 0, 0, 0.8526], ["P", "9b", 0.0047, 0.297, 0.2464], ["P", "9b", 0.0337, 0.6675, 0.412], ["O", "9b", 0.0057, 0.7966, 0.8083], ["O", "9b", 0.0096, 0.8327, 0.4206], ["O", "9b", 0.012, 0.2039, 0.3073], ["O", "9b", 0.0139, 0.1821, 0.9229], ["O", "9b", 0.139, 0.4649, 0.852], ["O", "9b", 0.1402, 0.6735, 0.353], ["O", "9b", 0.1667, 0.6785, 0.7378], ["O", "9b", 0.1684, 0.4875, 0.2374]]}}, "notes_on_the_results": {"notes": ["Through its 6 O, Ni1 shares faces with 1 Fe and 1 Sn, and corners with 6 P. Through its 6 O, Ni2 shares faces with 2 Fe, and corners with 6 P. Through its 6 O, each Fe shares a face with 1 Ni, and corners with 6 P. Through its 6 O, Sn shares a face with 1 Ni, and corners with 6 P. Through its 4 O, each P shares corners with 2 Ni, 3 Fe and 1 Sn.", "The formation energy is relative to ferromagnetic fcc Ni, ferromagnetic bcc Fe, grey Sn, black P (measured enthalpies usually start from red P or else from white P, which lies higher) and O₂ molecules.", "The FePO₄ in the mixture lies 10 meV per atom below a measured form, which is in space group P3_121 (COD 1518115).", "No other structure of this formula was found to lie lower.", "The magnetic order is undecided, since the lowest states are too close to rank with confidence.", "Its Fermi level lies about 0.2 eV below a gap of about 1.6 eV, with 1 hole between them for every 36 atoms. A functional without exact exchange, or a high symmetry, can spread out a carrier that the real crystal traps."]}, "run_times": {"relaxation_and_ground_state": ["The learned potential PET-OMat, first guess at the structure, which DFT may not use (36 atoms): 16 s on 4 vCPUs (AMD EPYC).", "r²SCAN single point, 46 runs: from 9 s (36 atoms, 3×3×3 k-mesh, spin-polarised) to 2.0 min (72 atoms, 32 k-points, spin-polarised, light settings) on 16 vCPUs, summing to 28 min.", "r²SCAN relaxation, 4 runs (36 atoms, 98 k-points, spin-polarised): from 49 s (7 steps) to 2.5 min (8 steps) on 16 vCPUs, summing to 5.0 min.", "r²SCAN single point with band energies, 2 runs (36 atoms, 6×6×6 k-mesh, spin-polarised): 50 s (bands at 3 k-points) and 96 s (bands at 90 k-points) on 16 vCPUs (AMD EPYC).", "r²SCAN single point with density of states (36 atoms, 50 k-points, 400-point k-mesh for the density of states, spin-polarised): 48 s on 16 vCPUs (AMD EPYC).", "r²SCAN+SOC single point with density of states (36 atoms, 50 k-points, 400-point k-mesh for the density of states): 2.1 min on 16 vCPUs (AMD EPYC).", "Together these used 10 vCPU-hours."]}}